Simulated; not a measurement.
{"formula": "RbKS", "space_group": "Pnma", "property": "point defect", "of": {"defect": "Rb vacancy"}, "method": {"name": "r²SCAN+rVV10 supercell at one k-point, searched from several starting structures in PBEsol, corrected for its size, and set against HSE06's band edges", "program": "VASP 6.6.1, with our DFT code for the band edges and the permittivity, and pydefect 0.10.1 for the correction", "known_error": "This sort of defect wasn't checked systematically, but donors' levels deeper than 0.1 eV were 0.4 eV from measured ones on average, and anion vacancies' 0.6 eV, and localised holes were up to 0.8 eV too deep; formation energies were 0.5 eV off for Schottky and Frenkel pairs, nearly all in halides, and a like calculation of neutral oxygen vacancies was 0.8 eV off."}, "notes": ["Charges from +1 to −1 were calculated, in a supercell of 48 atoms whose images lie 12.4 Å apart. There, at one mean-value k-point, away from Γ, VASP relaxed five defect structures with PBEsol, and then, with r²SCAN+rVV10, the best at each charge that the defect held. A relaxation stops, often at its first step in the second functional, once it is predicted to gain under 4 meV more in the first or 8 meV in the second, and that gain is counted. One that runs out of steps may have up to 50 meV left. The size correction (after Kumagai and Oba) uses a static permittivity of 7.3 to 8.0 by axis.", "The remaining notes are on the crystal's structure and ground state.", "The gap in r²SCAN+rVV10 is typically 20 to 30% too narrow, by our tests."], "caution": "Some of these results are doubtful; see the notes after them.", "structure": {"cell": {"a": 8.135, "b": 4.977, "c": 9.38}, "sites": [["Rb", "4c", 0.0209, 0.25, 0.1821], ["K", "4c", 0.1502, 0.25, 0.576], ["S", "4c", 0.2635, 0.25, 0.8923]], "relaxed_in": "r²SCAN+rVV10", "starting_structure": "a calculated one from the Materials Project"}, "values": {"host_band_gap_eV": 3.41, "stable_charges": [0, -1], "further_charges_may_be_stable": true, "transition_levels": [{"charges": "0/-1", "above_valence_band_eV": 0.93, "below_conduction_band_eV": 2.48, "kind": "hole localised at the defect"}], "formation_energy_with_fermi_level_at_valence_band_top_eV": {"0": 1.0, "-1": 1.93}, "formation_energy_with_fermi_level_in_mid_gap_eV": 0.23, "growth_for_these_energies": {"favours_the_defect": "most", "chemical_potentials_from_elements_at_0_K_eV": {"Rb": -1.57}, "in_equilibrium_with": ["solid K₂S₂ from the Materials Project"]}, "opposite_growth": {"chemical_potentials_from_elements_at_0_K_eV": {"Rb": 0.0}, "in_equilibrium_with": ["elemental Rb"], "adds_to_formation_energy_eV": 1.57}, "unpaired_electrons": {"0": 1, "-1": 0}, "capture_of_a_carrier": {"charge_before": 0, "captures": "electron", "zero_phonon_line_eV": 2.48, "relaxation_energy_eV": 0.56, "mean_phonon_energy_meV": 18, "huang_rhys_factor": 30.4, "classical_barrier_to_nonradiative_capture_eV": 1.66, "emission_peak_if_radiative_eV": 1.92, "emission_width_at_300_K_eV": 0.41}}, "ground_state": {"method": "r²SCAN+rVV10", "program": "our DFT code", "energy_above_hull_meV_per_atom": 0, "magnetic_order": "none"}, "notes_on_the_results": {"notes": ["Aligned by the mean electrostatic potential, HSE06's valence-band top lies 0.42 eV below r²SCAN+rVV10's, and its conduction-band bottom 0.11 eV above r²SCAN+rVV10's, whose gap is 2.88 eV with the supercell's settings. Unless it is said below, a deep level stays put while those edges move, so its depth changes by that edge's shift.", "At the level (0/−1) the hole is localised on a single S (one with 4 K and 4 Rb neighbours). Its energy is taken from the orbital that it empties, in the distorted cell with that orbital filled, since r²SCAN would spread it out, and moves with the valence-band top from r²SCAN to HSE06. It isn't known whether the defect can turn positive, since no starting structure put a second hole into the first one's distortion.", "At a charge of −1, its 5 nearest S (at first 3.36 to 3.63 Å away) move about 0.2 Å outwards, and its 6 nearest K (at first 3.64 to 3.87 Å away) move by up to 0.3 Å inwards. At a charge of 0 the defect has the localised hole. 76% of its orbital is on one S, with 7% on another S, 4.5 Å away. The first S's 4 bonds to K, of 3.04 to 3.11 Å, lengthen by between 0.06 and 0.09 Å, and its 4 bonds to Rb, of 3.41 to 3.46 Å, lengthen by between 0.09 and 0.25 Å.", "At a charge of 0 the defect can capture an electron from the conduction-band bottom, which frees 2.48 eV. The atoms then move, by 4.2 amu^½ Å in mass-weighted distance, and give 0.56 eV to phonons, so the emission peaks at 1.92 eV. Of that relaxation, 0.30 eV is the correction for the cell's size, mostly for the ions' polarisation beyond it. The motion and its forces are only those within the cell. By the forces that set off that motion, the phonons' mean energy is 18 meV, and so the Huang–Rhys factor is 30. That makes the band 0.24 eV wide at half its height in the cold, and 0.41 eV at 300 K. The two states' parabolas cross 1.7 eV up, which is the classical barrier to capture without light. Any error in HSE06's gap passes into these energies. Stiff modes rule the phonons' mean energy, so the Huang–Rhys factor is a lower bound. In our tests in GaN, this method's emission peaks were 0.15 to 0.9 eV too low.", "By this method a hole also traps itself in the perfect crystal, by 0.30 eV, so no more than the rest of its depth binds it to the defect.", "With the Fermi level less than 1.48 eV below the conduction-band bottom its energy is below zero, so it would form until it had pushed the Fermi level back.", "HSE06 often makes so wide a gap too narrow, by a few tenths of an eV or, in the widest, by over 2 eV, so levels may lie further from one edge or both than is given, and one just inside the true gap may be missed. The edges' error also passes into the formation energies of charged states, and of those with a shallow or localised carrier.", "The remaining notes are on the crystal's structure and ground state.", "Learned potentials relaxed some other structures of this formula and put them higher, and DFT didn't calculate them, so one may still be lower."]}, "run_times": {"this_property": ["Our DFT code, r²SCAN single point, 2 runs (12 atoms): 12 s (24 k-points) and 26 s (108 k-points) on 4 vCPUs (AMD EPYC).", "Our DFT code, r²SCAN single point with band energies (12 atoms, 24 k-points, bands at 54 k-points): 8 s on 16 vCPUs (AMD EPYC).", "Our DFT code, r²SCAN single point with band energies (12 atoms, 24 k-points, bands at 4 k-points): 13 s on 4 vCPUs (AMD EPYC).", "Our DFT code, HSE06 single point (12 atoms, 45 k-points): 69 s on 16 vCPUs (AMD EPYC).", "Our DFT code, r²SCAN single point with band energies (12 atoms, 54 k-points, bands at 4 k-points): 10 s on 4 vCPUs (AMD EPYC).", "Our DFT code, r²SCAN DFPT Γ-point phonons, permittivity and Born charges with their ground state (12 atoms, 54 k-points, further k-points of its own for the field's response): 37 s on 16 vCPUs (AMD EPYC).", "pydefect, finite-size charge corrections, 11 runs: 2 to 3 s each on 4 vCPUs (AMD EPYC), summing to 24 s.", "Its runs, timed or not, include those on the perfect crystal, and any on an element, but not those behind its hull of competing phases."]}}